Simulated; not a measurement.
{"formula": "Cs2ReClF5", "space_group": "I4mm", "property": "a calculation that gave no result", "of": {"calculation": "magnetocrystalline anisotropy", "settings": {"functional": "r2SCAN", "self-consistent": false}}, "method": {"name": "magnetocrystalline anisotropy, for the crystal as relaxed in r²SCAN", "program": "dft"}, "notes": ["The remaining notes are on the crystal's structure and ground state.", "With spin–orbit coupling a gap in r²SCAN is usually too narrow, so it needn't be nearer the real one than the gap without.", "The magnetic orders were compared without spin–orbit coupling, which is strong on Re, and can change which is lowest.", "r²SCAN can choose the wrong magnetic order, or give one to a crystal that really has none."], "caution": "The crystal's structure or ground state is in some doubt; see the notes after the results.", "structure": {"cell": {"a": 6.872, "c": 8.625}, "sites": [["Cs", "4b", 0, 0.5, 0], ["Re", "2a", 0, 0, 0.2428], ["Cl", "2a", 0, 0, 0.9689], ["F", "2a", 0, 0, 0.4688], ["F", "8c", 0.202, 0.202, 0.2479]], "relaxed_in": "r²SCAN", "starting_structure": "a calculated one from the Alexandria database"}, "ground_state": {"method": "r²SCAN", "program": "dft", "energy_above_hull_meV_per_atom": 25, "magnetic_order": "antiferromagnetic"}, "notes_on_the_results": {"notes": ["The anisotropy is not settled, since the spins' response to spin–orbit coupling could not be solved in second variation. Self-consistent runs, which don't need that response, weren't made.", "The remaining notes are on the crystal's structure and ground state.", "Without a U, the gap in r²SCAN of a compound with moments on an open d shell can be several times too narrow."]}, "run_times": {"this_calculation": ["r²SCAN single point with force-theorem magnetic anisotropy, stopped by an error (18 atoms, 32 k-points, spin-polarised): 1.9 min on 16 vCPUs (Intel Xeon).", "r²SCAN single point (18 atoms, 32 k-points, spin-polarised): 37 s on 4 vCPUs (Intel Xeon).", "pymatgen, Ewald sums of magnetic dipoles: 1 s on 4 vCPUs (Intel Xeon).", "Together these used 32 vCPU-minutes."]}}